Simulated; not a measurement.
{"material": "amorphous SiO₂/largely crystalline HfO₂ with an oxide layer of 50% Al and 50% Be, at 3.6×10¹⁴ cations/cm²", "family": "thinner and thicker dipole layers between amorphous silica and largely crystalline hafnia", "design": {"dopant": "Be", "codopant": "Al", "share": 50, "cations": 4}, "added_cations_1e14_per_cm2": {"Al": 1.81, "Be": 1.81}, "method": "Learned potentials made this structure. NEP89 quenched the two films, and PET-MAD relaxed them, and then, with every mass set to 25 u, melted the middle of the stack at 5000 K, held it at 3200 K for 4.5 ps, cooled it to 1400 K in 9 ps and then to 100 K, and relaxed it. r²SCAN at 500 eV (PAW, Γ point, dipole correction) then relaxed it for up to 12 steps, towards 0.12 eV/Å. Atoms tagged 0 stayed where the potentials put them, and those tagged 2 moved as one body. The undoped stacks' and crystalline oxides' values were calculated beforehand in the DFT code, with the same PAW files. A threshold shift is the vacuum step of a blank, which is the same stack with a layer of HfO₂, less this stack's. The blank's layer has as many cations as this one. What HSE06 adds to the blank is taken from a blank with eight. No cell was tested for whether bonds still join the silica to the hafnia.", "check_against_measurements": "At this dose the method failed its check. With La, Al and Y, mean shifts from the blank were 0.165 V off, where predicting no shift gives 0.166, though the three came out in the measured order. From the stack with no layer, which wasn't the check's zero, they were 0.05 V off. The measured values were interpolated or scaled from other doses, and the other elements and quantities are unchecked at this one. Measured with Al alone, in other stacks: +40 mV for each 10¹⁴/cm² (Suarez-Segovia et al., IEEE Electron Device Letters), and +0.12 V for 0.56 nm of its oxide (Zheng et al., IEEE Transactions on Electron Devices, 2022). No measured shift was compared for Be.", "limits": "There is no silicon channel, gate metal or fixed charge, and the layer was put at the interface by hand. The potentials have no explicit long-range electrostatics. PET-MAD's energies favour large dipoles more than r²SCAN's do, so it probably exaggerates differences between layers. The slab's free faces can set its gap. The melt's height is fixed by an assumed volume for each oxide, which the added thickness mostly repeats.", "note": "This is one small glass. Its step scatters from glass to glass by 0.6 to 1.2 V, depending on the layer, so only the mean of many is a prediction. A state's shares are as the DFT code divides it among the atoms, and another division would give other shares.", "zero_of_the_shifts": "The blank only adds HfO₂ to HfO₂, which should shift nothing, yet its vacuum step lies 0.21 ± 0.05 V from that of the stack with no layer, for an unknown cause. So the zero of these shifts is unsure by about that much, and those from the blank were mostly more negative than the measured ones.", "threshold_shift_of_all_cells_V": {"mean": 0.135, "standard_error": 0.071, "cells": 126, "mean_from_the_stack_with_no_layer": 0.341}, "r2SCAN": {"vacuum_step_hafnia_less_silica_eV": -2.487, "slab_gap_eV": 3.471, "highest_filled_state_shares": {"Si": 0.04, "O": 0.94, "Hf": 0.0, "Al": 0.01, "Be": 0.0}, "lowest_empty_state_shares": {"Si": 0.0, "O": 0.4, "Hf": 0.6, "Al": 0.0, "Be": 0.0}, "threshold_shift_V": 0.529, "largest_force_left_eV_per_angstrom": 0.406, "dopants": {"Al": {"effective_coordination_number": 4.18, "oxygen_bond_angstrom": 1.789, "share_of_its_oxygens_on_Si": 0.33, "share_of_its_oxygens_on_Hf": 0.67}, "Be": {"effective_coordination_number": 3.24, "oxygen_bond_angstrom": 1.585, "share_of_its_oxygens_on_Si": 0.14, "share_of_its_oxygens_on_Hf": 0.86}}, "Si_O_Si_bridges": 44, "oxygens_on_one_Si": 8, "O_O_bonds": 0}, "structure_from_the_learned_potentials": {"cell_angstrom": [10.5, 10.5, 27.0], "elements": "Si Si Si O Si O Si O O O O Si Si Si Si O O Si O Si Si O O Si O Si O O Si O O Si O Si O Si Si O Si Si Si O O O O O O O O Si O O O O Si O O O O O O O O O O O O O O O O O O Hf Hf O O O O O O O O O Hf O O O O O O O O Hf O O O Hf O Hf O O Hf O Hf Hf Hf O O O Hf O O Hf Hf O O Hf O O Hf Hf O O O Hf Hf O O Hf Hf O Hf O O O O Hf Hf O O Hf O O Al Al O O O O Be Be O", "tags": "101111000111011101011101101001101000010001110000010101001001000001010111211112112111222122212111221211221122222222112222112121111211212112121221111111111", "positions_angstrom": [[3.114, 7.135, 11.139], [4.583, 10.281, 6.187], [5.768, 6.157, 11.114], [10.476, 10.21, 11.721], [8.701, 6.548, 11.442], [6.911, 9.491, 14.176], [7.96, 3.932, 8.573], [3.571, 0.845, 5.429], [2.392, 4.998, 7.691], [2.524, 10.205, 12.581], [5.902, 6.943, 9.711], [7.891, 3.938, 14.528], [2.43, 1.911, 5.946], [3.435, 10.097, 11.186], [4.931, 3.091, 10.513], [3.098, 0.637, 9.962], [4.439, 0.126, 7.79], [2.035, 2.939, 11.974], [9.932, 1.533, 7.446], [7.671, 2.844, 11.568], [10.018, 1.098, 11.15], [4.502, 6.762, 11.933], [4.771, 2.489, 8.968], [0.919, 5.788, 12.762], [5.45, 4.622, 10.724], [3.667, 1.329, 8.592], [3.107, 6.216, 9.804], [2.744, 3.464, 5.518], [8.448, 7.494, 6.744], [7.159, 6.431, 11.959], [4.982, 10.19, 11.624], [3.612, 7.319, 6.474], [1.838, 6.974, 12.128], [7.721, 10.218, 6.006], [0.664, 5.128, 5.826], [2.115, 6.365, 8.523], [6.062, 6.389, 8.213], [6.314, 9.653, 17.051], [2.249, 4.91, 6.066], [8.604, 1.15, 8.299], [9.87, 1.815, 5.842], [3.446, 3.009, 11.147], [8.742, 5.909, 9.902], [8.14, 3.607, 10.211], [9.361, 3.34, 5.504], [0.924, 1.578, 5.377], [7.606, 2.42, 8.114], [9.434, 7.773, 8.022], [8.337, 8.736, 5.704], [9.739, 7.125, 9.427], [4.711, 6.505, 7.353], [6.155, 2.297, 11.265], [7.852, 10.403, 7.618], [8.746, 1.712, 11.992], [9.651, 4.77, 6.248], [9.295, 4.494, 7.821], [0.715, 6.532, 9.278], [6.132, 10.405, 5.66], [3.072, 6.178, 5.418], [9.309, 1.876, 18.014], [4.128, 8.732, 5.888], [7.008, 7.414, 7.438], [8.808, 6.131, 5.914], [6.715, 4.896, 8.202], [2.352, 7.602, 7.484], [9.82, 5.962, 12.446], [8.712, 0.802, 5.262], [3.11, 8.635, 10.576], [2.51, 1.845, 7.573], [9.268, 0.861, 9.721], [6.414, 4.233, 15.12], [0.834, 2.109, 11.237], [8.187, 1.831, 21.664], [2.964, 7.154, 17.621], [7.813, 0.196, 17.677], [2.546, 2.489, 13.453], [4.419, 9.157, 14.123], [8.156, 3.582, 19.71], [1.438, 4.433, 12.083], [0.983, 3.33, 16.402], [0.502, 8.817, 21.738], [4.02, 8.89, 18.094], [8.457, 2.758, 15.601], [4.268, 7.014, 16.042], [4.311, 5.32, 20.194], [8.19, 8.824, 21.674], [8.154, 0.071, 19.718], [1.686, 5.593, 17.373], [5.431, 3.573, 19.898], [2.941, 1.824, 21.676], [8.159, 7.082, 19.708], [3.434, 0.507, 15.769], [0.186, 7.076, 19.908], [2.694, 3.72, 17.577], [3.973, 3.78, 16.007], [9.392, 5.203, 17.943], [2.942, 8.815, 21.664], [6.9, 7.073, 21.29], [0.836, 0.353, 16.953], [9.567, 5.328, 20.195], [7.714, 3.738, 12.944], [6.862, 7.025, 16.083], [6.895, 3.577, 21.29], [2.908, 7.053, 19.716], [8.295, 6.905, 17.551], [2.746, 10.476, 17.54], [9.567, 8.823, 20.207], [2.901, 0.076, 19.719], [2.902, 3.564, 19.71], [2.94, 5.311, 21.67], [9.567, 1.825, 20.202], [0.5, 1.826, 21.732], [0.497, 5.326, 21.728], [6.898, 0.075, 21.298], [5.658, 8.574, 15.611], [9.88, 7.183, 16.294], [0.179, 3.575, 19.912], [1.652, 0.071, 21.308], [5.751, 8.821, 21.722], [0.18, 0.073, 19.924], [7.889, 3.382, 17.635], [5.428, 5.353, 16.406], [5.746, 5.324, 21.719], [1.148, 5.756, 14.36], [8.187, 5.332, 21.661], [0.172, 5.326, 15.987], [3.926, 2.111, 14.767], [5.45, 1.386, 13.902], [6.684, 1.894, 17.759], [1.65, 7.067, 21.301], [0.091, 9.069, 15.99], [3.415, 1.866, 18.051], [4.31, 1.825, 20.2], [8.858, 0.0, 15.923], [5.748, 1.83, 21.723], [1.594, 9.107, 14.594], [9.018, 8.834, 18.039], [4.318, 8.819, 20.197], [10.283, 1.727, 15.907], [5.426, 0.074, 19.914], [9.374, 7.939, 10.812], [1.651, 3.571, 21.299], [5.432, 7.07, 19.899], [4.115, 5.272, 18.083], [0.609, 10.009, 13.303], [5.563, 10.272, 13.245], [8.971, 5.044, 14.959], [6.845, 5.157, 17.78], [0.323, 1.03, 14.243], [9.682, 9.087, 14.105], [8.394, 9.764, 14.51], [2.934, 9.465, 13.934], [1.638, 8.538, 17.264]]}, "structure_after_r2SCAN": {"cell_angstrom": [10.5, 10.5, 27.0], "elements": "Si Si Si O Si O Si O O O O Si Si Si Si O O Si O Si Si O O Si O Si O O Si O O Si O Si O Si Si O Si Si Si O O O O O O O O Si O O O O Si O O O O O O O O O O O O O O O O O O Hf Hf O O O O O O O O O Hf O O O O O O O O Hf O O O Hf O Hf O O Hf O Hf Hf Hf O O O Hf O O Hf Hf O O Hf O O Hf Hf O O O Hf Hf O O Hf Hf O Hf O O O O Hf Hf O O Hf O O Al Al O O O O Be Be O", "tags": "101111000111011101011101101001101000010001110000010101001001000001010111211112112111222122212111221211221122222222112222112121111211212112121221111111111", "positions_angstrom": [[3.043, 7.191, 11.17], [4.583, 10.281, 6.187], [5.706, 6.193, 11.102], [10.46, 10.232, 11.637], [8.633, 6.597, 11.413], [6.796, 9.472, 13.983], [7.96, 3.932, 8.573], [3.571, 0.845, 5.429], [2.392, 4.998, 7.691], [2.451, 10.405, 12.63], [5.864, 6.964, 9.701], [7.688, 3.866, 14.457], [2.43, 1.911, 5.946], [3.317, 10.181, 11.214], [4.887, 3.12, 10.49], [3.024, 0.678, 9.946], [4.439, 0.126, 7.79], [1.932, 3.031, 11.84], [9.932, 1.533, 7.446], [7.604, 2.836, 11.524], [9.965, 1.13, 11.129], [4.449, 6.803, 11.941], [4.771, 2.489, 8.968], [0.819, 5.804, 12.693], [5.412, 4.645, 10.743], [3.667, 1.329, 8.592], [3.085, 6.283, 9.827], [2.744, 3.464, 5.518], [8.448, 7.494, 6.744], [7.097, 6.488, 11.944], [4.884, 10.25, 11.568], [3.612, 7.319, 6.474], [1.768, 7.003, 12.157], [7.721, 10.218, 6.006], [0.664, 5.128, 5.826], [2.115, 6.365, 8.523], [6.062, 6.389, 8.213], [6.081, 9.51, 16.847], [2.249, 4.91, 6.066], [8.604, 1.15, 8.299], [9.87, 1.815, 5.842], [3.381, 3.072, 11.088], [8.699, 5.928, 9.895], [8.12, 3.617, 10.209], [9.361, 3.34, 5.504], [0.924, 1.578, 5.377], [7.606, 2.42, 8.114], [9.434, 7.773, 8.022], [8.337, 8.736, 5.704], [9.733, 7.118, 9.419], [4.711, 6.505, 7.353], [6.094, 2.289, 11.23], [7.852, 10.403, 7.618], [8.7, 1.74, 12.003], [9.651, 4.77, 6.248], [9.295, 4.494, 7.821], [0.699, 6.506, 9.272], [6.132, 10.405, 5.66], [3.072, 6.178, 5.418], [8.979, 1.83, 17.865], [4.128, 8.732, 5.888], [7.008, 7.414, 7.438], [8.808, 6.131, 5.914], [6.715, 4.896, 8.202], [2.352, 7.602, 7.484], [9.717, 6.0, 12.446], [8.712, 0.802, 5.262], [2.965, 8.704, 10.664], [2.51, 1.845, 7.573], [9.197, 0.872, 9.734], [6.243, 4.059, 15.176], [0.754, 2.158, 11.143], [7.819, 1.79, 21.499], [2.73, 7.13, 17.447], [7.534, 0.129, 17.493], [2.37, 2.656, 13.36], [4.275, 9.224, 14.058], [7.789, 3.541, 19.544], [1.309, 4.513, 11.885], [0.724, 3.297, 16.313], [0.134, 8.776, 21.572], [3.738, 8.87, 17.951], [8.265, 2.651, 15.442], [4.08, 7.001, 15.902], [3.943, 5.279, 20.029], [7.822, 8.783, 21.508], [7.786, 0.03, 19.552], [1.432, 5.57, 17.258], [5.063, 3.532, 19.732], [2.573, 1.783, 21.511], [7.792, 7.041, 19.543], [3.035, 0.467, 15.472], [-0.181, 7.035, 19.743], [2.421, 3.7, 17.424], [3.714, 3.778, 15.876], [9.102, 5.157, 17.803], [2.575, 8.774, 21.499], [6.533, 7.032, 21.125], [0.566, 0.297, 16.895], [9.199, 5.287, 20.03], [7.526, 3.759, 12.879], [6.684, 6.86, 15.859], [6.528, 3.536, 21.125], [2.54, 7.012, 19.551], [8.034, 6.85, 17.384], [2.485, 10.434, 17.367], [9.199, 8.782, 20.042], [2.534, 0.036, 19.554], [2.534, 3.523, 19.545], [2.573, 5.27, 21.505], [9.2, 1.784, 20.037], [0.132, 1.785, 21.567], [0.13, 5.285, 21.563], [6.53, 0.034, 21.133], [5.563, 8.445, 15.354], [9.649, 7.151, 16.164], [-0.189, 3.534, 19.746], [1.284, 0.03, 21.142], [5.384, 8.78, 21.556], [-0.188, 0.032, 19.759], [7.555, 3.334, 17.434], [5.177, 5.313, 16.29], [5.378, 5.283, 21.554], [1.017, 5.648, 14.293], [7.82, 5.291, 21.496], [-0.055, 5.296, 15.871], [3.706, 2.138, 14.639], [5.283, 1.421, 13.879], [6.386, 1.819, 17.535], [1.282, 7.026, 21.136], [-0.127, 9.025, 15.841], [3.172, 1.815, 17.851], [3.942, 1.784, 20.034], [8.643, -0.054, 15.766], [5.38, 1.789, 21.558], [1.45, 9.099, 14.534], [8.719, 8.792, 17.896], [3.951, 8.778, 20.032], [10.066, 1.679, 15.812], [5.058, 0.033, 19.748], [9.348, 7.961, 10.788], [1.283, 3.53, 21.133], [5.065, 7.029, 19.734], [3.835, 5.251, 17.93], [0.551, 10.001, 13.216], [5.433, 10.328, 13.179], [8.718, 4.996, 14.928], [6.542, 5.129, 17.705], [0.188, 0.994, 14.186], [9.553, 9.07, 13.937], [8.268, 9.759, 14.316], [2.818, 9.785, 14.151], [1.392, 8.492, 17.124]]}, "run_times": ["melt and quench of 2 cells with the learned potential PET-MAD, 64 runs (153 atoms): 2,022 to 5,559 s each on 4 vCPUs (AMD EPYC, Intel Xeon).", "r²SCAN relaxation, 128 runs (153 atoms): 87 to 717 s each on 16 vCPUs (AMD EPYC, Intel Xeon).", "HSE06 single point, 4 runs (153 atoms): 352 to 826 s each on 16 vCPUs (AMD EPYC, Intel Xeon)."]}